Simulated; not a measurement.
{"formula": "Nb3IBr7", "space_group": "P3m1", "property": "band gap", "method": {"name": "HSE06, without phonons or spin–orbit coupling", "program": "dft", "known_error": "We have no test on such magnets, and in our tests on 44 magnetic insulators of 3d metals HSE06 missed the measured gap by 0.7 eV on average."}, "notes": ["Whether the gap is direct is judged in the zone of the magnetic cell, which is twice as large as the crystal's primitive cell and folds its bands.", "Spin–orbit coupling, which is left out, may narrow this gap.", "In our tests on 207 iodides, it took 0.2 eV off the gap in the median, and up to 0.5.", "An atomic sphere holds only a third to three quarters of a 4d or 5d ion's spin.", "The remaining notes are on the crystal's structure and ground state.", "r²SCAN+rVV10 can choose the wrong magnetic order, or give one to a crystal that really has none."], "values": {"band_gap_eV": 1.15, "gap_type": "indirect", "least_direct_gap_eV": 1.22, "band_gap_with_spin_orbit_eV": null, "sizes_of_the_largest_moments_within_atomic_spheres_μB": {"Nb": 0.19}}, "structure": {"cell": {"a": 7.139, "c": 6.912}, "sites": [["Nb", "3d", 0.1351, 0.8649, 0], ["I", "1a", 0, 0, 0.3127], ["Br", "1b", "1/3", "2/3", 0.7925], ["Br", "3d", 0.502, 0.498, 0.2053], ["Br", "3d", 0.8324, 0.1676, 0.7484]], "relaxed_in": "r²SCAN+rVV10", "starting_structure": "a calculated one from the Alexandria database"}, "ground_state": {"method": "r²SCAN+rVV10", "program": "dft", "energy_above_hull_meV_per_atom": 10, "band_gap_eV": 0.57, "band_gap_with_spin_orbit_eV": 0.56, "magnetic_order": "antiferromagnetic"}, "notes_on_the_results": {"notes": ["HSE06 with spin–orbit coupling isn't set up here for magnets. The change that the coupling makes in r²SCAN+rVV10 would leave a gap of 1.14 eV, but what it does to this partly filled shell there needn't hold in HSE06."]}, "run_times": {"this_property": ["HSE06 single point with band energies (22 atoms, 18 k-points, bands at 3 k-points, spin-polarised): 3.8 min on 16 vCPUs (Intel Xeon)."]}}